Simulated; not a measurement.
{"formula": "Ba3MgW2O9", "space_group": "C2", "property": "altermagnetism and spin splitting", "method": {"name": "r²SCAN+U (U = 3 eV on W)", "program": "dft", "known_error": "Its classing of a given order agreed with a second analysis for all 137 antiferromagnets in our tests, so it is as sure as the calculated order and structure."}, "notes": ["These values belong to the calculated collinear order, which may well not be the real one, and another order would have others.", "The values leave out spin–orbit coupling.", "The remaining notes are on the crystal's structure and ground state.", "The gap in r²SCAN+U may be too narrow, but a U on Mo or W can also open a gap in a crystal that is really a metal.", "The magnetic orders were compared without spin–orbit coupling, which is strong on W, and can change which is lowest.", "r²SCAN+U can choose the wrong magnetic order, or give one to a crystal that really has none.", "A U can give moments to a compound with one d electron that really has none, as it does the metal SrVO₃, and VO₂, whose ions really pair.", "With a U, an order of the d orbitals can distort a crystal far more than it really does."], "caution": "The crystal's structure or ground state is in some doubt; see the notes after the results.", "values": {"is_altermagnet": false, "largest_spin_moment_within_a_sphere_μB": 0.39, "best_other_order_less_best_altermagnet_meV_per_magnetic_atom": -31}, "structure": {"cell": {"a": 10.052, "b": 5.722, "c": 7.056, "beta": 90.91}, "sites": [["Ba", "2a", 0, 0, 0], ["Ba", "4c", 0.1667, 0.4935, 0.3391], ["Mg", "2b", 0, 0.9993, 0.5], ["W", "4c", 0.1658, 0.4955, 0.8272], ["O", "2a", 0, 0.4971, 0], ["O", "4c", 0.0864, 0.2503, 0.6745], ["O", "4c", 0.0872, 0.7345, 0.6806], ["O", "4c", 0.1725, 0.9902, 0.3271], ["O", "4c", 0.2472, 0.2667, 0.0014]], "relaxed_in": "r²SCAN+U (U = 3 eV on W)", "starting_structure": "a calculated one from the Alexandria database"}, "ground_state": {"method": "r²SCAN+U", "program": "dft", "energy_above_hull_meV_per_atom": 43, "magnetic_order": "antiferromagnetic"}, "notes_on_the_results": {"notes": ["In the calculated order, spins are parallel out to 4.11 Å, and opposed in all of the W–W pairs at 4.16 Å and in all at 5.65 Å. The real crystal's pattern can be another.", "It isn't an altermagnet, since a translation takes one spin's atoms to the other's, which makes the two spins' bands the same at every k-point. Of the orders that were searched, the best altermagnet lies 31 meV per W higher. That compares the best order of each sort on the structure and k-points of the search's rougher runs, and so leaves out what each gains by relaxing.", "The remaining notes are on the crystal's structure and ground state.", "The crystal's relaxation began in space group P-3m1 with 15 atoms in the primitive cell, and didn't keep that symmetry.", "The lowest calculated mixture of competing phases rests on the fitted energy of W, with which that metal's compounds are usually off by 0.1 eV for each of its atoms, and seldom by over 0.3. Alloys and other metal-rich compounds of W are left out in r²SCAN+U, and one of them might lower the mixture."]}}